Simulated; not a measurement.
{"formula": "BeSiAsP", "space_group": "I2_12_12_1", "property": "point defect", "of": {"defect": "Be vacancy"}, "method": {"name": "r²SCAN supercell at one k-point, searched from several starting structures in PBEsol, corrected for its size, and set against HSE06's band edges", "program": "VASP 6.6.1, with our DFT code for the band edges and the permittivity, and pydefect 0.10.1 for the correction"}, "notes": ["Charges from +2 to −2 were calculated, in a supercell of 48 atoms whose images lie 9.8 Å apart. There, at one mean-value k-point, away from Γ, VASP relaxed 30 defect structures with PBEsol, and then, with r²SCAN, the best at each charge that the defect held. A relaxation stops, often at its first step in the second functional, once it is predicted to gain under 4 meV more in the first or 8 meV in the second, and that gain is counted. One that runs out of steps may have up to 50 meV left. The size correction (after Kumagai and Oba) uses a static permittivity of 10.1 to 10.5 by axis.", "The remaining notes are on the crystal's structure and ground state.", "The gap in r²SCAN is typically 20 to 30% too narrow, by our tests."], "caution": "Some of these results are doubtful; see the notes after them.", "values": {"host_band_gap_eV": 1.53, "stable_charges": [2, 0, -1, -2], "further_charges_may_be_stable": true, "transition_levels": [{"charges": "+2/0", "above_valence_band_eV": 0.2, "below_conduction_band_eV": 1.32}, {"charges": "0/-1", "above_valence_band_eV": 0.34, "below_conduction_band_eV": 1.19, "kind": "probably a shallow acceptor"}, {"charges": "-1/-2", "above_valence_band_eV": 0.75, "below_conduction_band_eV": 0.78}], "formation_energy_with_fermi_level_at_valence_band_top_eV": {"+2": 2.36, "+1": 2.82, "0": 2.77, "-1": 3.11, "-2": 3.86}, "formation_energy_with_fermi_level_in_mid_gap_eV": 2.33, "growth_for_these_energies": {"favours_the_defect": "most", "chemical_potentials_from_elements_at_0_K_eV": {"Be": -0.84}, "in_equilibrium_with": ["the phases into which the crystal would decompose, in its place", "solid BeSiAs₂ from the Materials Project", "solid SiAs₂ from the Materials Project"]}, "opposite_growth": {"chemical_potentials_from_elements_at_0_K_eV": {"Be": 0.0}, "in_equilibrium_with": ["the phases into which the crystal would decompose, in its place", "elemental Be"], "adds_to_formation_energy_eV": 0.85}, "unpaired_electrons": {"+2": 0, "0": null, "-1": 1, "-2": 0}}, "structure": {"cell": {"a": 5.221, "b": 5.233, "c": 10.416}, "sites": [["Be", "4c", 0, 0.25, 0.119], ["Si", "4c", 0, 0.25, 0.6213], ["As", "4a", 0.7692, 0, 0.25], ["P", "4b", 0.25, 0.0107, 0]], "relaxed_in": "r²SCAN", "starting_structure": "a calculated one from the Open Quantum Materials Database"}, "ground_state": {"method": "r²SCAN", "program": "our DFT code", "energy_above_hull_meV_per_atom": 8, "magnetic_order": "none"}, "notes_on_the_results": {"notes": ["Aligned by the mean electrostatic potential, HSE06's valence-band top lies 0.27 eV below r²SCAN's, and its conduction-band bottom 0.09 eV above r²SCAN's, whose gap is 1.17 eV with the supercell's settings. Unless it is said below, a deep level stays put while those edges move, so its depth changes by that edge's shift.", "The level (+2/0) takes more than one electron at once (negative U), and there the charge +1 lies 0.25 eV higher. At a charge of 0 and −1 the hole has a wide orbital made of the band's own states, so that hole's energy is counted from the valence-band top, and moves with it from r²SCAN to HSE06.", "At a charge of −2, its 2 nearest P (at first 2.19 Å away) move by under 0.05 Å on average, and its 2 nearest As (at first 2.24 Å away) move about 0.15 Å inwards. At a charge of −1, with one unpaired electron and 42% of the atoms' spin on one As and one P, its 2 nearest P (at first 2.19 Å away) move by under 0.05 Å on average, and its 2 nearest As (at first 2.24 Å away) move about 0.15 Å inwards. At a charge of 0, with two unpaired electrons and 51% of the atoms' spin on two As and one P, its 2 nearest P (at first 2.19 Å away) move by under 0.05 Å on average, and its 2 nearest As (at first 2.24 Å away) move about 0.1 Å inwards. At a charge of +2, one As atom nearby moves 1.9 Å, into the empty site, and then has 2 P at 2.40 Å and 1 As at 2.47 Å.", "These energies put the crystal 8 meV per atom above its competing phases of other formulas, which is within the functional's error, so it is taken as level with them, which narrows the chemical potentials' range or fixes them.", "The following capture's numbers are only for information, and aren't settled, since a carrier has a wide orbital, which so small a cell confines. At a charge of −1 the defect can capture an electron from the conduction-band bottom, which frees 0.78 eV. The atoms then move, by 1.1 amu^½ Å in mass-weighted distance, and give 0.12 eV to phonons, so the emission peaks at 0.66 eV. Of that relaxation, 0.02 eV is the correction for the cell's size, mostly for the ions' polarisation beyond it. The motion and its forces are only those within the cell. By the forces that set off that motion, the phonons' mean energy is 42 meV, and so the Huang–Rhys factor is 3.0. That makes the band 0.17 eV wide at half its height in the cold, and 0.21 eV at 300 K. The two states' parabolas cross 0.88 eV up, which is the classical barrier to capture without light. Any error in HSE06's gap passes into these energies.", "At a charge of 0 or above, the vacancy's holes can bond the anions around it in many ways. So further starting structures brought those anions together, or moved one towards the empty site. The most promising new structures, if any, were also relaxed in r²SCAN, and count where it finds them clearly lower. A still lower one isn't ruled out. The spin isn't settled, since with no unpaired electrons the charge of 0 lies only about 0.01 eV higher than with two. That near the valence-band top, and at so high a charge, (+2/0) may not lie in the gap at all, given the error of the correction for the cell's size.", "With the Fermi level at the valence-band top, Si on Be's site and a distant vacancy of Si together cost 1.1 eV less, so there this vacancy may turn into such a pair.", "The level (0/−1) is probably shallow, since nearly all of its depth is the correction for the cell's size. Each charge's spin was chosen at a k-point that splits degenerate levels, and in PBEsol unless another came close there, so a higher one may be the true one. At a charge of +2 it has in effect become As on Be's site beside a vacancy of As. No barrier to that change was calculated, so a plain vacancy may persist, with other levels. Only the nearest neighbours are listed, so longer bonds may be left out.", "Another form of this crystal is 5 meV per atom lower, so this one may be unstable to a distortion that this supercell can't hold."], "on_the_method": {"known_error": "This sort of defect wasn't checked systematically, but donors' levels deeper than 0.1 eV were 0.4 eV from measured ones on average, and anion vacancies' 0.6 eV; formation energies were 0.5 eV off for Schottky and Frenkel pairs, nearly all in halides, and a like calculation of neutral oxygen vacancies was 0.8 eV off."}}, "run_times": {"this_property": ["Our DFT code, r²SCAN single point (8 atoms, 72 k-points): 6 s on 4 vCPUs (AMD EPYC).", "Our DFT code, HSE06 single point with band energies, 2 runs (8 atoms, 5×5×5 k-mesh): 47 s (bands at 2 k-points) and 49 s (bands at 1 k-point) on 16 vCPUs (AMD EPYC).", "Our DFT code, r²SCAN single point with band energies (8 atoms, 128 k-points, bands at 4 k-points): 9 s on 4 vCPUs (AMD EPYC).", "Our DFT code, r²SCAN DFPT Γ-point phonons, permittivity and Born charges with their ground state (8 atoms, 144 k-points, 9×9×9 k-mesh for the density and further k-points of its own for the field's response): 36 s on 16 vCPUs (AMD EPYC).", "pydefect, finite-size charge corrections, 26 runs: 2 s each on 4 vCPUs (AMD EPYC), summing to 52 s.", "Its runs, timed or not, include those on the perfect crystal, and any on an element, but not those behind its hull of competing phases."]}}